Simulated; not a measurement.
{"material": "IrSi on 6H-SiC(0001)", "family": "contacts to silicon carbide", "design": {"semiconductor": "6H-SiC", "face": "(0001)", "contact": "IrSi"}, "name": "IrSi on 6H-SiC(0001)", "semiconductor": "6H-SiC", "semiconductor_face": "(0001)", "contact": "IrSi", "contact_structure": "MnP type", "contact_space_group": "Pnma", "spin": "none, so any magnetic order is left out", "terminating_element": null, "segregated_element": null, "method": "Periodic cells of alternating semiconductor and contact, each with two interfaces and its own orientation of the contact, which takes the strain. The learned potential PET-MAD chose each cell's endings and arrangement. Our DFT code then relaxed all but the semiconductor's middle in r²SCAN (PAW, 480 eV). A barrier joins r²SCAN's Fermi level to the bulk's HSE06 band edges through the electrostatic potential in that middle, with spin–orbit coupling in the valence edge. It is the named face's, and the interface energy is the mean of that face's and the opposite one's. The interface energy is against the bulk semiconductor and the strained contact, whose strain energy is the learned potential's, at the chemical potentials given, which are in the middle of any range that is left free, and against the pure element for any added atoms. That with no reservoir has each cell at the potentials that favour it least, of those that the two crystals allow. A relaxation has settled once its forces are under 0.12 eV/Å and the next step promises under 0.03 eV, or once they are under 0.35 eV/Å and two steps have gained under 0.03 eV.", "check_against_measurements": {"summary": "This method failed its comparison with measurements on such contacts. Against 8 published barriers of cleanly laid or reacted contacts on bare 6H-SiC, it was 0.39 eV off (root mean square), and 0.18 eV too high on average. Seven more, on oxygen-covered 3C-SiC, were 0.71 eV too low. Over all 15, the difference between two contacts was 0.51 eV off, which is worse than the 0.41 eV of predicting none, and had the right sign in only 12 of 23 pairs that differ by 0.2 eV or more. Most compounds, and interface energies, are unchecked. The calculated gaps are 0.11 to 0.14 eV under the measured ones in Hara's thesis (Kyoto University). So these values are this method's, and aren't known to be a real contact's.", "properties": {}}, "notes": ["with one cell, the barrier is that of the arrangement found, and another search could give a different one", "on this polar face the barrier is rough, as the potential's slope in the semiconductor's middle is followed in a straight line to the face", "every interface is clean and at 0 K; the search lets the outer 3 to 4 Å of each crystal mix, which for a reactive metal can take up most or all of the contact, as that may be only 11 Å thick", "the search is short and can miss the lowest arrangement, and the barriers have no image lowering or band bending", "the k-mesh is shifted to leave out the zone's centre, so states at a band's very edge aren't sampled; a negative barrier means that the Fermi level lies in the band, and its size is rough", "VASP supplied the band edges' small steps from the k-mesh to the true extrema, and the spin–orbit shift", "the search could add or remove outer atoms, so the element that meets the contact needn't be the one that usually ends this face"], "caution": "Some of these results are doubtful; see the notes after them.", "electron_barrier_eV": 1.77, "hole_barrier_eV": 1.14, "hse06_band_gap_eV": 2.91, "interface_energy_J_per_m2": 1.55, "interface_energy_with_no_reservoir_J_per_m2": 1.72, "values_are": "means over the cells", "cells_without_a_result": 0, "barrier_standard_error_eV": 0.27, "barrier_standard_error_is": "from the 0.27 eV by which such a contact's cells usually scatter", "chemical_potentials_against_the_elements_eV": {"Si": -0.36, "C": -0.36, "Ir": -1.11}, "cells": [{"contact_face": "(010)", "contact_strains_percent": [-1.8, -3.8], "area_angstrom2": 32.8, "formula": "C34Ir16Si52", "electron_barrier_eV": 1.77, "hole_barrier_eV": 1.14, "interface_energy_J_per_m2": 1.55, "rough_electron_barrier_at_the_opposite_face_eV": 1.43, "k_mesh": [6, 4, 1], "largest_force_eV_per_angstrom": 0.043, "relaxation_settled": true, "thickest_mixed_layer_angstrom": 0.0, "contact_atoms": 32, "contact_atoms_over_3.6_angstrom_from_the_semiconductors": 20, "structure_from_the_learned_potential": {"lattice_angstrom": [[0.0, 5.329, 0.0], [-6.153, 0.0, 0.0], [-3.065, 0.009, 36.4]], "species": ["Ir", "Ir", "Si", "Si", "Si", "Si", "Ir", "Ir", "C", "C", "Si", "Si", "Si", "Si", "C", "C", "C", "C", "Si", "Si", "Si", "Si", "C", "C", "C", "C", "Si", "Si", "Si", "Si", "C", "C", "C", "C", "Si", "Si", "Si", "Si", "C", "C", "C", "C", "Si", "Si", "Si", "Si", "C", "C", "C", "C", "Si", "Si", "Si", "Si", "C", "C", "C", "C", "Si", "Si", "Si", "Si", "C", "C", "C", "C", "Si", "Si", "Si", "Si", "C", "C", "C", "C", "Si", "Si", "Si", "Si", "Si", "Si", "Ir", "Ir", "Ir", "Ir", "Si", "Si", "Ir", "Si", "Ir", "Si", "Si", "Ir", "Si", "Ir", "Ir", "Si", "Ir", "Si", "Si", "Ir", "Si", "Ir"], "cartesian_positions_angstrom": [[-5.091, 3.944, -13.504], [-5.678, 1.279, -13.505], [-1.273, 4.938, -13.415], [-3.345, 2.274, -13.417], [-0.439, 3.015, -11.93], [-4.178, 0.35, -11.932], [-2.881, 3.692, -11.376], [-1.735, 1.026, -11.374], [-6.073, 3.497, -10.216], [-4.696, 0.832, -10.217], [-1.393, 4.51, -9.797], [-3.223, 1.848, -9.798], [-4.557, 4.381, -9.724], [-0.058, 1.717, -9.724], [-1.537, 4.466, -7.896], [-3.08, 1.802, -7.896], [-4.584, 4.416, -7.837], [-0.032, 1.751, -7.836], [-1.549, 2.677, -7.249], [-3.067, 0.013, -7.249], [-6.142, 5.316, -7.225], [-4.628, 2.652, -7.225], [-3.072, 5.337, -5.353], [-4.619, 2.656, -5.34], [0.001, -0.008, -5.34], [-1.546, 2.672, -5.354], [-4.611, 4.438, -4.719], [-0.006, 1.774, -4.719], [-1.539, 4.442, -4.716], [-3.077, 1.778, -4.716], [-4.615, 4.441, -2.831], [0.0, 1.776, -2.831], [-1.538, 4.441, -2.831], [-3.077, 1.776, -2.831], [0.0, 3.553, -2.204], [-1.538, 0.888, -2.204], [-3.077, 3.553, -2.204], [-4.615, 0.888, -2.204], [0.0, 3.553, -0.317], [-1.538, 0.888, -0.317], [-3.077, 3.553, -0.317], [-4.615, 0.888, -0.317], [-3.077, 5.329, 0.314], [-4.615, 2.664, 0.314], [0.0, 0.0, 0.314], [-1.538, 2.664, 0.314], [-3.077, 5.329, 2.206], [-4.615, 2.664, 2.206], [0.0, 0.0, 2.206], [-1.538, 2.664, 2.206], [0.0, 3.553, 2.831], [-1.538, 0.888, 2.831], [-3.077, 3.553, 2.831], [-4.615, 0.888, 2.831], [0.0, 3.552, 4.719], [-1.536, 0.891, 4.718], [-3.079, 3.556, 4.718], [-4.616, 0.887, 4.719], [-4.619, 4.44, 5.355], [0.004, 1.775, 5.355], [-1.537, 4.443, 5.344], [-3.078, 1.779, 5.344], [-3.076, 1.78, 7.222], [-1.539, 4.445, 7.222], [-6.146, 1.774, 7.246], [-4.623, 4.438, 7.246], [-3.075, 5.334, 7.857], [-1.542, 2.67, 7.857], [-0.014, 5.326, 7.887], [-4.602, 2.661, 7.887], [-3.081, 5.334, 9.718], [-1.538, 2.669, 9.718], [-0.038, 5.328, 9.802], [-4.579, 2.663, 9.802], [-6.157, 1.804, 10.369], [-4.614, 4.469, 10.37], [-1.599, 4.412, 10.452], [-3.016, 1.748, 10.454], [-4.199, 4.863, 12.633], [-0.404, 2.197, 12.634], [-1.918, 4.076, 12.822], [-2.687, 1.412, 12.824], [-5.153, 1.266, 14.322], [-5.604, 3.931, 14.321], [-1.155, 0.345, 14.358], [-3.447, 3.01, 14.362], [-2.008, 3.978, 15.995], [-0.313, 2.266, 16.056], [-2.592, 1.312, 15.995], [-4.289, 4.93, 16.055], [-1.215, 0.334, 17.744], [-5.115, 1.3, 17.773], [-3.384, 2.998, 17.745], [-5.636, 3.964, 17.776], [-2.025, 3.957, 19.473], [-0.312, 2.255, 19.491], [-2.57, 1.292, 19.477], [-4.284, 4.918, 19.49], [-1.2, 0.332, 21.185], [-5.115, 1.311, 21.225], [-3.393, 2.999, 21.186], [-5.632, 3.975, 21.226]]}, "structure_relaxed_in_r2scan": {"lattice_angstrom": [[0.0, 5.329, 0.0], [-6.153, 0.0, 0.0], [-3.071, 0.069, 36.255]], "species": ["Ir", "Ir", "Si", "Si", "Si", "Si", "Ir", "Ir", "C", "C", "Si", "Si", "Si", "Si", "C", "C", "C", "C", "Si", "Si", "Si", "Si", "C", "C", "C", "C", "Si", "Si", "Si", "Si", "C", "C", "C", "C", "Si", "Si", "Si", "Si", "C", "C", "C", "C", "Si", "Si", "Si", "Si", "C", "C", "C", "C", "Si", "Si", "Si", "Si", "C", "C", "C", "C", "Si", "Si", "Si", "Si", "C", "C", "C", "C", "Si", "Si", "Si", "Si", "C", "C", "C", "C", "Si", "Si", "Si", "Si", "Si", "Si", "Ir", "Ir", "Ir", "Ir", "Si", "Si", "Ir", "Si", "Ir", "Si", "Si", "Ir", "Si", "Ir", "Ir", "Si", "Ir", "Si", "Si", "Ir", "Si", "Ir"], "cartesian_positions_angstrom": [[-5.072, 3.948, -13.514], [-5.696, 1.284, -13.514], [-1.252, 4.875, -13.362], [-3.363, 2.21, -13.362], [-0.412, 2.989, -11.922], [-4.203, 0.324, -11.922], [-2.83, 3.714, -11.398], [-1.785, 1.05, -11.398], [-6.057, 3.485, -10.205], [-4.712, 0.821, -10.205], [-1.366, 4.516, -9.806], [-3.248, 1.852, -9.806], [-4.546, 4.374, -9.721], [-0.069, 1.71, -9.721], [-1.532, 4.474, -7.908], [-3.083, 1.809, -7.908], [-4.58, 4.416, -7.835], [-0.035, 1.752, -7.835], [-1.551, 2.683, -7.254], [-3.064, 0.018, -7.253], [-6.141, 5.32, -7.227], [-4.628, 2.655, -7.227], [-3.068, 5.341, -5.354], [-4.619, 2.658, -5.339], [0.003, -0.006, -5.339], [-1.547, 2.676, -5.354], [-4.609, 4.441, -4.72], [-0.006, 1.776, -4.72], [-1.538, 4.444, -4.717], [-3.077, 1.78, -4.717], [-4.615, 4.441, -2.831], [0.0, 1.776, -2.831], [-1.538, 4.441, -2.831], [-3.077, 1.776, -2.831], [0.0, 3.553, -2.204], [-1.538, 0.888, -2.204], [-3.077, 3.553, -2.204], [-4.615, 0.888, -2.204], [0.0, 3.553, -0.317], [-1.538, 0.888, -0.317], [-3.077, 3.553, -0.317], [-4.615, 0.888, -0.317], [-3.077, 5.329, 0.314], [-4.615, 2.664, 0.314], [0.0, 0.0, 0.314], [-1.538, 2.664, 0.314], [-3.077, 5.329, 2.206], [-4.615, 2.664, 2.206], [0.0, 0.0, 2.206], [-1.538, 2.664, 2.206], [0.0, 3.553, 2.831], [-1.538, 0.888, 2.831], [-3.077, 3.553, 2.831], [-4.615, 0.888, 2.831], [0.001, 3.549, 4.719], [-1.535, 0.889, 4.718], [-3.079, 3.554, 4.718], [-4.614, 0.885, 4.719], [-4.619, 4.438, 5.356], [0.006, 1.774, 5.356], [-1.536, 4.442, 5.344], [-3.077, 1.778, 5.344], [-3.075, 1.776, 7.224], [-1.538, 4.44, 7.224], [-6.143, 1.771, 7.253], [-4.624, 4.436, 7.253], [-3.074, 5.331, 7.856], [-1.539, 2.667, 7.856], [-0.016, 5.323, 7.894], [-4.597, 2.659, 7.894], [-3.08, 5.333, 9.72], [-1.533, 2.67, 9.72], [-0.037, 5.326, 9.825], [-4.574, 2.661, 9.825], [-6.156, 1.805, 10.376], [-4.61, 4.469, 10.376], [-1.605, 4.409, 10.447], [-3.006, 1.744, 10.447], [-4.2, 4.851, 12.646], [-0.408, 2.187, 12.647], [-1.894, 4.097, 12.835], [-2.714, 1.432, 12.835], [-5.12, 1.245, 14.324], [-5.64, 3.91, 14.324], [-1.163, 0.368, 14.395], [-3.444, 3.032, 14.396], [-2.0, 3.987, 16.01], [-0.341, 2.27, 16.056], [-2.606, 1.322, 16.01], [-4.265, 4.934, 16.055], [-1.189, 0.367, 17.728], [-5.09, 1.299, 17.708], [-3.416, 3.031, 17.729], [-5.669, 3.964, 17.708], [-2.009, 3.978, 19.417], [-0.319, 2.265, 19.431], [-2.596, 1.313, 19.417], [-4.285, 4.929, 19.431], [-1.171, 0.366, 21.084], [-5.11, 1.317, 21.142], [-3.433, 3.031, 21.084], [-5.648, 3.982, 21.142]]}}], "notes_on_the_results": {"notes": ["the search could add or remove atoms at the chemical potentials given, as if from a reservoir, and the interface energy includes what that gained; had the two crystals been their only source, with pure elements left over, the same cells would give 1.72 J/m², or less if those elements reacted in turn", "the learned potential has this contact's own cell up to 5% from r²SCAN's, so its choice of cells, and the strain energy that the interface energy rests on, are less sure"]}, "run_times": ["structure search with the learned potential PET-MAD, 2 runs (102 to 110 atoms): 638 to 843 s each on 16 vCPUs (AMD EPYC).", "r²SCAN relaxation in our DFT code (102 atoms): 102 s on 16 vCPUs (Intel Xeon).", "r²SCAN single point in our DFT code (102 atoms): 148 s on 16 vCPUs (AMD EPYC)."]}